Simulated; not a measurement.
{"formula": "ScAu4Zn3", "space_group": "P4/mmm", "property": "optical response and colour of a metal", "method": {"name": "r²SCAN", "program": "dft", "known_error": "In our tests on 21 metals, its reflectance near 633 nm missed the measured one by 4 percentage points in the median, but by 19 to 28 in copper, TiN and AuAl₂, and in an earlier test by 38 in VN."}, "notes": ["The spectrum is that of independent particles, without local fields or spin–orbit coupling. The free electrons' damping isn't calculated, but taken as 0.1 eV. The transitions between bands are smeared by 0.1 eV, and their lifetimes, which would smooth peaks and dips, are left out.", "A reflectance is a flat surface's at normal incidence, and the colour is that of its mirror reflection in daylight. They and ε are means over polarisations. The film is free-standing and has that mean ε, and the sunlight is AM1.5G. The sphere is far smaller than the wavelength, and a value for a range is a mean over photon energy.", "r²SCAN puts the filled d bands of Au too high, so any transitions from them begin too low, in a true metal by some tenths of an eV.", "The lowest plasmon is taken as the first energy at which ε₁ rises through zero with an ε₂ under 2, or under 5 if that zero is sharp. The strongest peak of energy loss can lie far higher. Over 8 eV ε₁ often grazes zero, so the plasmon can be many eV wide, and another zero could have counted. Its energy hasn't been tested against measurement."], "values": {"unscreened_plasma_energy_of_free_electrons_eV": 6.81, "least_unscreened_plasma_energy_over_polarisations_eV": 6.64, "polarisation_of_plasmon_and_onset": "none, as they are those of the mean ε", "lowest_plasmon_eV": 11.7, "interband_onset_eV": null, "reflectance_percent": {"450 nm": 57, "550 nm": 63, "633 nm": 66, "650 nm": 67}, "permittivity_at_633_nm": {"ε1": -9.7, "ε2": 14}, "interband_ε2": {"0.5 eV": 77, "0.75 eV": 46, "1 eV": 41, "1.25 eV": 23, "1.5 eV": 16, "2 eV": 13, "3 eV": 11, "5 eV": 5.7}, "plasmonic_quality_−ε1/ε2_at_633_nm": 0.7, "colour_CIELAB": {"L*": 84, "a*": -2, "b*": 5, "C*": 5}, "sunlight_absorbed_by_an_opaque_piece_percent": 27, "daylight_through_a_10_nm_film_percent": 28, "width_of_hyperbolic_range_eV": 0.0, "absorption_of_a_small_sphere_in_water_um2_per_um3": {"400 to 700 nm": 19, "700 to 1350 nm": 3.3}, "mean_interband_ε2_from_800_to_2500_nm": 37}, "structure": {"cell": {"a": 4.507, "c": 6.528}, "sites": [["Sc", "1a", 0, 0, 0], ["Au", "4i", 0, 0.5, 0.2621], ["Zn", "1b", 0, 0, 0.5], ["Zn", "1c", 0.5, 0.5, 0], ["Zn", "1d", 0.5, 0.5, 0.5]], "relaxed_in": "r²SCAN", "starting_structure": "a calculated one from the Alexandria database"}, "ground_state": {"method": "r²SCAN", "program": "dft", "energy_above_hull_meV_per_atom": 50, "magnetic_order": "none"}, "notes_on_the_results": {"notes": ["The free electrons' plasma energy is 6.81 eV (6.6 across c and 7.1 along c). With the transitions between bands, the lowest plasmon lies at 11.70 eV, where the mean ε₁ rises through zero and ε₂, with the free electrons' part, is 1.6.", "The mean ε₂ of the transitions between bands is already over 1 at 0.3 eV, the lowest energy that is looked at, so no onset is given. A clear window, in which it stays under 1 just above the plasmon, is looked for only where the plasmon lies under 5 eV.", "At 633 nm, by axis, ε is −6.3 + 16i across c and −17 + 11i along c. Depending on the polarisation, it reflects 59% across c and 78% along c, a contrast of 19 points.", "The absorption of a small sphere of it in water has no strong, clear peak between 0.5 and 5 eV, but rises to 83 μm² per μm³ by 5 eV. The sphere's plasmon needs ε₁ near −3.5 and a small ε₂.", "From 6.34 eV to 6.55 eV, ε₁ is negative for one polarisation and positive for another. But to count as hyperbolic it has to be larger in size than ε₂ in both, and no such range is 0.05 eV wide. Within that stretch it comes nearest at 6.44 eV, where ε is −0.80 + 3.5i across c and 0.44 + 4.2i along c."]}, "run_times": {"this_property": ["r²SCAN single point with independent-particle optics (8 atoms, 490 k-points, 245-point k-mesh for the optics, 110 bands, k·p interpolation between the k-points): 49 s on 4 vCPUs (AMD EPYC)."]}}